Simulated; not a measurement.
{"formula": "La2GeAt2", "space_group": "P-3m1", "property": "refractive index and optical absorption", "method": {"name": "r²SCAN with spin–orbit coupling, by independent particles, with the shift that would give HSE06's gap without the coupling, and without excitons, local fields or phonons", "program": "dft", "known_error": "In our tests it missed 15 measured gaps of compounds of Tl, Pb or Bi by 0.4 eV on average, mostly too low, and eight refractive indices were 4% too high."}, "notes": ["Each transition is smeared by 0.1 eV, which limits how well an onset is placed.", "Local fields would lower the index and the absorption most for light polarised perpendicular to its layers. In our tests on four layered semiconductors, that index less the one within the layers was 0.2 to 0.6 too high, so a large birefringence may be half the real one, and a small one many times too small or of the wrong sign. r²SCAN misplaces the f levels of La, so the transitions from or to them are unreliable.", "The remaining notes are on the crystal's structure and ground state.", "Nearly all the compounds of At from which the hull is built are copies of like elements' compounds, so a missing competing phase is likelier than usual.", "Spin–orbit coupling, left out unless a result names it, is strong in At. In our r²SCAN tests it raised four astatides' formation energies by 0.2 eV per At atom, lowered KAtF₄'s by as much, and narrowed the astatides' gaps by up to 0.9 eV.", "The ground state's two gaps alone don't show whether spin–orbit coupling has inverted the bands.", "With spin–orbit coupling a gap in r²SCAN+rVV10 is usually too narrow, unless the bands are inverted, so it needn't be nearer the real one than the gap without."], "caution": "Some of these results are doubtful; see the notes after them.", "structure": {"cell": {"a": 4.492, "c": 11.165}, "sites": [["La", "2d", "1/3", "2/3", 0.1496], ["Ge", "1a", 0, 0, 0], ["At", "2d", "1/3", "2/3", 0.6549]], "relaxed_in": "r²SCAN+rVV10", "starting_structure": "a guess, made by putting other elements into another crystal's structure, with its cell estimated from like compounds, by learned potentials and a fit to DFT's volumes"}, "values": {"refractive_index_at_long_wavelengths": 3.47, "electronic_permittivity": 12.0, "refractive_index_at_589_nm": 2.44, "refractive_index_at_589_nm_by_polarisation": {"across c": 2.16, "along c": 2.94}, "birefringence_at_long_wavelengths": 0.696, "birefringence_at_589_nm": 0.786, "abbe_number": null, "onset_of_direct_absorption_at_1_per_μm_eV": 0.67, "onset_above_band_gap_eV": 0.29, "onset_of_direct_absorption_at_10_per_μm_eV": 0.8, "direct_absorption_at_589_nm_per_μm": 20, "efficiency_of_an_ideal_solar_cell_0.5_μm_thick_by_direct_absorption_percent": 7.8}, "ground_state": {"method": "r²SCAN+rVV10", "program": "dft", "energy_above_hull_meV_per_atom": 0, "magnetic_order": "none"}, "notes_on_the_results": {"notes": ["Every transition is moved up by 0.14 eV, which without the coupling would make the least direct gap 0.74 eV, as in HSE06. The coupling narrows r²SCAN's least direct gap by 0.07 eV, to 0.53 eV, which the shift makes 0.67 eV. It narrows r²SCAN's band gap by 0.25 eV, and the same change turns the 0.63 eV in HSE06 into 0.38 eV.", "Some polarisation reaches 1 per μm at 0.67 eV, and at 0.95 eV all of them do, a spread of 0.28 eV. By axis, it is first reached at 0.67 eV across c and 0.95 eV along c.", "Up to 8 eV, the mean ε₂, smoothed by 0.1 eV, has peaks of 9.2 at 0.9 eV, 8.4 at 4.3 eV and 8.4 at 5.8 eV.", "Light of 589 nm lies above the direct gap, so the index there is the real part of a complex one, which we haven't tested and which can change fast with the wavelength. The mean index rises by 0.2122 from 656 to 486 nm, for an Abbe number of 6.8, which doesn't count, since the crystal absorbs at or near those wavelengths.", "Sunlight (AM1.5G) offers 67.1 mA/cm² above the band gap of 0.38 eV, of which a film 500 nm thick on a mirror, with no reflection at its front, absorbs 61.1 by direct transitions. With only the radiative loss of a perfect absorber with that gap, a film's efficiency would be 7.8%.", "Without the coupling, by the same functional and shift, absorption would reach 1 per μm at 0.74 eV, which is 0.11 eV above its band gap of 0.63 eV; the spread between polarisations would be 0.24 eV; at 589 nm the absorption would be 21 per μm and the index 2.56; a film's efficiency would be 19.0%.", "The remaining notes are on the crystal's structure and ground state.", "At its size, the gap in r²SCAN+rVV10 is typically 20 to 40% too narrow, by our tests, and can be under half the real one."]}, "run_times": {"this_property": ["r²SCAN single point, 2 runs (5 atoms): 3 s (50 k-points) and 9 s (243 k-points) on 4 vCPUs (AMD EPYC).", "r²SCAN single point with band energies, 2 runs (5 atoms, 144 k-points): 8 s (bands at 13 k-points) and 11 s (bands at 70 k-points) on 4 vCPUs (AMD EPYC).", "HSE06 single point (5 atoms, 72 k-points): 17 s on 16 vCPUs (Intel Xeon).", "r²SCAN+SOC single point with band energies (5 atoms, 72 k-points, with a search for the band edges over many further k-points): 77 s on 16 vCPUs (AMD EPYC).", "r²SCAN+SOC ground state and band symmetries (5 atoms, 144 k-points): 27 s on 16 vCPUs (AMD EPYC).", "r²SCAN+SOC single point with independent-particle optics (5 atoms, 243 k-points, 6,561-point k-mesh for the optics, 116 empty bands): 15 min on 32 vCPUs (Intel Xeon).", "r²SCAN single point with independent-particle optics (5 atoms, 243 k-points, 6,561-point k-mesh for the optics, 58 empty bands): 1.7 min on 16 vCPUs (AMD EPYC).", "r²SCAN single point with independent-particle optics (5 atoms, 243 k-points, 58 empty bands, k·p interpolation between the k-points): 3.6 min on 4 vCPUs (AMD EPYC).", "Together these used 9.5 vCPU-hours."]}}